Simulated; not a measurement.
{"formula": "Ca2Al2O5", "space_group": "Ima2", "property": "point defect", "of": {"defect": "Al vacancy", "site": ["Al", "4a", 0, 0, 0.4936]}, "method": {"name": "r²SCAN supercell at one k-point, searched from several starting structures in PBEsol, corrected for its size, and set against HSE06's band edges", "program": "VASP 6.6.1, with our DFT code for the band edges and the permittivity, and pydefect 0.10.1 for the correction", "known_error": "This sort of defect wasn't checked systematically, but donors' levels deeper than 0.1 eV were 0.4 eV from measured ones on average, and anion vacancies' 0.6 eV; formation energies were 0.5 eV off for Schottky and Frenkel pairs, nearly all in halides, and a like calculation of neutral oxygen vacancies was 0.8 eV off."}, "notes": ["At a charge of −1 or above, the vacancy's holes can bond the anions around it in many ways. So further starting structures brought those anions together, or moved one towards the empty site. The most promising new structures, if any, were also relaxed in r²SCAN, and count where it finds them clearly lower. A still lower one isn't ruled out.", "The remaining notes are on the crystal's structure and ground state.", "The measured crystal that matches it was made under high pressure, and may be only metastable at normal pressure.", "The gap in r²SCAN is typically 20 to 30% too narrow, by our tests."], "caution": "Some of these results are doubtful; see the notes after them.", "values": {"stable_charges": null, "transition_levels": null, "formation_energy_with_fermi_level_at_valence_band_top_eV": null, "formation_energy_with_fermi_level_in_mid_gap_eV": null}, "structure": {"cell": {"a": 14.374, "b": 5.404, "c": 5.228}, "sites": [["Ca", "8c", 0.1074, 0.0245, 0], ["Al", "4a", 0, 0, 0.4936], ["Al", "4b", 0.25, 0.5744, 0.0427], ["O", "4b", 0.25, 0.6365, 0.3791], ["O", "8c", 0.0104, 0.7477, 0.2447], ["O", "8c", 0.1412, 0.0562, 0.4792]], "relaxed_in": "r²SCAN", "starting_structure": "a measured one from the Crystallography Open Database"}, "ground_state": {"method": "r²SCAN", "program": "our DFT code", "energy_above_hull_meV_per_atom": 0, "magnetic_order": "none"}, "notes_on_the_results": {"notes": ["Charges from +1 to −3 were calculated, in a supercell of 90 atoms whose images lie 11.0 Å apart. There, at one mean-value k-point, away from Γ, VASP relaxed 73 defect structures with PBEsol, and then, with r²SCAN, the best at each charge that the defect held. A relaxation stops, often at its first step in the second functional, once it is predicted to gain under 4 meV more in the first or 8 meV in the second, and that gain is counted. One that runs out of steps may have up to 50 meV left. The size correction (after Kumagai and Oba) uses a static permittivity of 9.8 to 14.3 by axis. Each of two sites of Al had its own search through the charges. The numbers here are for the site Al1, on which the defect costs least in r²SCAN, to within 0.1 eV, in mid-gap.", "The band edges are HSE06's, by our DFT code, 5.3 eV apart. Aligned by the mean electrostatic potential, HSE06's valence-band top lies 0.80 eV below r²SCAN's, and its conduction-band bottom 0.18 eV above r²SCAN's, whose gap is 4.33 eV with the supercell's settings. Unless it is said below, a deep level stays put while those edges move, so its depth changes by that edge's shift.", "The defect's levels aren't settled, since at a charge of +1 a run didn't finish or didn't settle.", "The study goes on without counting those runs of the defect, so none of the numbers below is settled. That leaves no calculated state at a charge of +1, though one there may be stable. It may lie far lower, so any formation energy below may be far too high, and any charge beyond those that were calculated is a guess. As the Fermi level rises through the gap, the defect's charge goes from 0 to −1, then −2, then −3. (0/−1) lies 0.82 eV above the valence-band top and 4.48 eV below the conduction-band bottom. (−1/−2) isn't settled: it comes out 1.03 eV above the valence-band top and 4.27 eV below the conduction-band bottom, but would move towards the trapped hole's level by as much as that one is too deep. The crossing (−1/−3) doesn't depend on that, and lies 1.55 eV above the valence-band top. (−2/−3) lies 2.07 eV above the valence-band top and 3.23 eV below the conduction-band bottom: its hole traps itself on a single O (one with 1 Al and 4 Ca neighbours). That comes from the closed shell's own orbital, counted from the band edge, which avoids the self-interaction that spreads such a carrier. This level moves with that edge, so HSE06's shift is no part of its depth.", "At a charge of −3, its 6 nearest O (at first 1.88 to 2.05 Å away) move by 0.2 to 0.4 Å outwards. At a charge of −1, with two unpaired electrons and 67% of the atoms' spin on four O, its 6 nearest O (at first 1.88 to 2.05 Å away) move by 0.1 to 0.4 Å outwards. At a charge of 0, with one unpaired electron and 68% of the atoms' spin on two O, its 6 nearest O (at first 1.88 to 2.05 Å away) move by up to 0.5 Å outwards and 0.3 Å inwards, and two O have formed a bond of 1.53 Å. At a charge of −2 the defect has the trapped hole. 61% of its orbital is on one O, with 28% in all on two more O nearby. The first O's bond to Al, of 1.78 Å, lengthens by 0.07 Å, and its 4 bonds to Ca, of 2.28 to 2.34 Å, lengthen by between 0.03 and 0.19 Å.", "Formation energy, not settled: 0.93 eV with the Fermi level in mid-gap (4.97 eV at the valence-band top and −7.02 eV at the conduction-band bottom), under the conditions of growth that favour the defect most, with a chemical potential, counted from the element at 0 K, of −6.80 eV for Al, in equilibrium with O₂ gas at 1000 K and 1 bar and solid CaO from the Materials Project. Under the conditions that favour it least, it costs 6.71 eV more. Where the energy is below zero, the defect would form until it had moved the Fermi level.", "At a charge of −2 the defect can capture an electron from the conduction-band bottom, which frees 3.23 eV. Its luminescence isn't settled, since its levels aren't, so these numbers are only for information. The atoms then move, by 2.3 amu^½ Å in mass-weighted distance, and give 1.29 eV to phonons, so the emission peaks at 1.94 eV. Of that relaxation, 0.39 eV is the correction for the cell's size, mostly for the ions' polarisation beyond it. The motion and its forces are only those within the cell. By the forces that set off that motion, the phonons' mean energy is 65 meV, and so the Huang–Rhys factor is 20. That makes the band 0.68 eV wide at half its height in the cold, and 0.74 eV at 300 K. The two states' parabolas cross 0.72 eV up, which is the classical barrier to capture without light. Any error in HSE06's gap passes into these energies.", "The levels on the other site are only for information, and are from r²SCAN's energies, counted from HSE06's valence-band top. On Al2 it costs 0.15 eV more in mid-gap, and has (+1/0) at 0.74 eV; (0/−2) unsettled at 1.43 eV; (−2/−3) at 2.21 eV.", "Each charge's spin was chosen at a k-point that splits degenerate levels, and in PBEsol unless another came close there, so a higher one may be the true one. An element's sites are numbered in the order in which the structure lists them."]}, "run_times": {"this_property": ["Our DFT code, r²SCAN single point (18 atoms, 72 k-points): 12 s on 4 vCPUs (AMD EPYC).", "Our DFT code, HSE06 single point with band energies (18 atoms, 32 k-points, bands at 2 k-points): 44 s on 16 vCPUs (AMD EPYC).", "Our DFT code, r²SCAN single point with band energies (18 atoms, 128 k-points, bands at 4 k-points): 16 s on 4 vCPUs (AMD EPYC).", "Our DFT code, r²SCAN DFPT Γ-point phonons, permittivity and Born charges with their ground state (18 atoms, 72 k-points, further k-points of its own for the field's response): 36 s on 16 vCPUs (AMD EPYC).", "pydefect, finite-size charge corrections, 95 runs: 2 to 9 s each on 4 vCPUs, summing to 4.0 min.", "Its runs, timed or not, include those on the perfect crystal, and any on an element, but not those behind its hull of competing phases."]}}